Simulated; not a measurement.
{"formula": "BaNi5Ge3", "space_group": "Cmcm", "property": "orbital make-up of the electronic states", "method": {"name": "r²SCAN, with Löwdin's projections of the states", "program": "our DFT code", "known_error": "In our tests on 61 crystals, our DFT code and VASP agreed within 0.05 eV on a centre and 1 point on a share nine times in ten, but another choice of orbitals often changes a share by 10 to 60% of itself, and typically moves a centre by 0.1 eV, or by 0.3 for an early metal's d and 0.7 for a metal's p."}, "notes": ["Our DFT code projects the states on free atoms' orbitals, made orthogonal by Löwdin's method, and our own script averages over energy, so counts and shares are approximate.", "A shell's centre is the mean energy of the middle 80% of its filled states, over all its element's atoms, and its marks are the means around their 10% and 90% points. Its count includes its share of the bonds, so a formally empty shell has one too.", "Energies are from the Fermi level, and states are counted down to −12 eV, or −17 for Ba 5p, Ge 4s and Ge 4p. A shell may have gaps between its marks, so its centre is a mean and needn't be a level. Weight in a distant band can pull a mark far out, and the centre too.", "Densities of states are of both spins, and are converged to about 5%, except beside narrow peaks and in dips. Those at the Fermi level are averaged over about 0.1 eV, so beside a steep edge they take in its tail.", "The rest of the states lies in shells that aren't named, such as most elements' outer s, or in no orbital, as between the atoms. Most metals' empty p shells aren't projected on, so their neighbours' counts and shares take in part of that weight.", "The empty d shell of Ba is projected on for the shares, and not for the counts.", "The d shell of Ba is wide enough to take in part of the neighbours' states, so its weight at the Fermi level can be too high.", "These states are calculated without spin–orbit coupling, which would split Ba 5p."], "structure": {"cell": {"a": 3.778, "b": 12.234, "c": 12.091}, "sites": [["Ba", "4c", 0, 0.1687, 0.25], ["Ni", "4a", 0, 0, 0], ["Ni", "8f", 0, 0.1915, 0.5628], ["Ni", "8f", 0, 0.4495, 0.1434], ["Ge", "4c", 0, 0.8967, 0.25], ["Ge", "8f", 0, 0.38, 0.5356]], "relaxed_in": "r²SCAN", "starting_structure": "a calculated one from the Alexandria database"}, "values": {"filled_shells": {"Ba 5p": {"electrons_per_atom": 5.9, "centre_eV": -13.2, "lower_mark_eV": -13.7, "upper_mark_eV": -11.3}, "Ni 3d": {"electrons_per_atom": 8.9, "centre_eV": -1.94, "lower_mark_eV": -3.6, "upper_mark_eV": -0.9}, "Ge 4s": {"electrons_per_atom": 1.5, "centre_eV": -9.15, "lower_mark_eV": -11.1, "upper_mark_eV": -4.6}, "Ge 4p": {"electrons_per_atom": 3.3, "centre_eV": -3.54, "lower_mark_eV": -6.4, "upper_mark_eV": -0.9}}, "states_at_the_fermi_level_per_eV_per_atom": 0.5, "mean_states_per_eV_per_atom_in_ranges_from_the_fermi_level": {"−1.5 to 0 eV": 1.39, "−0.3 to 0 eV": 0.53, "0 to 0.3 eV": 0.45, "0 to 1.5 eV": 0.44}, "shares_at_the_fermi_level_percent": {"Ni 3d": 61, "Ge 4p": 23, "Ba 5d": 8, "Ge 4s": 3, "the rest": 6}, "states_at_the_fermi_level_per_eV_per_atom_of_its_element": {"Ba 5d": 0.34, "Ni 3d": 0.55, "Ge 4s": 0.039, "Ge 4p": 0.34}}, "ground_state": {"method": "r²SCAN", "program": "our DFT code", "energy_above_hull_meV_per_atom": 3, "magnetic_order": "none"}, "notes_on_the_results": {"notes": ["Within 1.5 eV of the Fermi level the density of states, per eV and atom and averaged over about 0.1 eV, is highest (2.87) at −1.30 eV. It stays above half of that from −2.78 to −0.83 eV, which reaches beyond those 1.5 eV. Within 1.5 eV of the Fermi level it is lowest (0.37) at +1.45 eV."]}, "run_times": {"this_property": ["Our DFT code, r²SCAN single point with density of states, 2 runs (18 atoms, 300 k-points, 1,944-point k-mesh for the density of states): 93 s to 3.9 min each on 16 vCPUs.", "Of these, the runs added for the analysis of the shells (methods run: r²SCAN) used 25 vCPU-minutes.", "Of these, the runs added for the analysis of the Fermi level (methods run: r²SCAN) used 62 vCPU-minutes.", "A calculation may also rest on runs that weren't added for it."]}}